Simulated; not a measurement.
{"formula": "Zr2WCo3", "space_group": "R-3m", "property": "magnetocrystalline anisotropy and orbital moments", "method": {"name": "r²SCAN with spin–orbit coupling, in the projected form, by second variation, summed by tetrahedra, without the spins' canting", "program": "dft", "known_error": "On 20 ferromagnetic metals in our tests, given their measured structures and orders, it had the measured easy direction for 16 and the anisotropy constant within a factor of two for 10, but another order can reverse its sign. r²SCAN has no unique form for spins that can tilt. On 60 random magnets with small cells, in the DFT code but with smearing, older PAW data and coarser k-meshes, the spin–orbit part in its multicollinear form, which we trust less, differed from the projected form's by a median of 21%, and had the other sign for 6."}, "notes": ["The anisotropy is for 0 K, and includes the dipolar energy. We haven't tested the orbital moments against measurements.", "The remaining notes are on the crystal's structure and ground state.", "r²SCAN puts the magnetic metals Cr, Fe and Co too low in energy beside many of their compounds, so one that has been made can seem unstable, most of all where that element is among its competing phases.", "r²SCAN can give a metal moments that are too large, or that the real one lacks, and can choose the wrong order."], "caution": "Some of these results are doubtful; see the notes after them.", "values": {"anisotropy_constant_MJ_per_m3": -0.061, "anisotropy_energy_meV_per_magnetic_atom": -0.012, "easy_plane_at_right_angles_to": "c", "direction_is_clear_of_the_k_point_error": false, "orbital_moments_μB": {"spins along c": {"Zr": -0.005, "Co": 0.082}, "spins along a": {"Zr": 0.004, "Co": 0.075}}}, "structure": {"cell": {"a": 5.105, "c": 12.02}, "sites": [["Zr", "6c", 0, 0, 0.3714], ["W", "3a", 0, 0, 0], ["Co", "9d", 0.5, 0, 0.5]], "relaxed_in": "r²SCAN", "starting_structure": "a calculated one, made by putting other elements into a structure from the Materials Project or the Crystallography Open Database and relaxing it with the learned potential PET-OMat"}, "ground_state": {"method": "r²SCAN", "program": "dft", "energy_above_hull_meV_per_atom": 101, "magnetic_order": "antiferromagnetic"}, "notes_on_the_results": {"notes": ["In the calculated order, spins are parallel out to 2.55 Å, and opposed in all of the Co–Co pairs at 4.27 Å and in none at 4.42 Å. The real crystal's pattern can be another.", "Spin–orbit coupling is added to the collinear state by second variation. In r²SCAN the spin moments within atomic spheres are Co ±1.36 μB.", "The spins come out lying in the plane at right angles to c. Along c they cost 0.0116 meV per magnetic atom more, so K = −0.061 MJ/m³, to within about 0.038 from the k-points and how they are summed. K is too near its error, so which direction is easier isn't settled.", "In meV per magnetic atom, the energy along a less that along c is made of +0.0307 from spin–orbit coupling in second variation with smearing, −0.0143 from removing the smearing and −0.0279 from the dipolar fields between the atoms (without a sample's shape). Half the change in each element's spin–orbit energy is Zr −0.0412, W −0.0614, Co +0.1434. That splits what two elements cause together equally between them, and would add up to the first part if second order were exact.", "Orbital moments are means over a site's atoms, projected on orthogonalised (Löwdin) atomic orbitals, in second variation, and positive where parallel to the atom's spin.", "The elements' parts nearly cancel, so second variation may be far off a self-consistent result.", "The dipolar part is summed over the spin density of the run without spin–orbit coupling. It leaves out each atom's field on itself, taking an atom to be all the points that lie nearest to it. With touching spheres as the atoms, it would be −0.0282 meV per magnetic atom, in place of −0.0279.", "In its projected form, r²SCAN sees the spin density only along the direction that is being tested, so a tilt of the spins away from that direction has no exchange field. Symmetry lets the spins cant when they lie along some of these directions. The projected form leaves out the energy of that canting, which can exceed the whole anisotropy, and reverse its sign.", "The finest k-mesh has 6,912 points. The directions' energies are summed on it by tetrahedra, which have no smearing but converge more slowly with the k-mesh. The density, the spin and orbital moments and the elements' shares have a Gaussian smearing of 0.1 eV. The PAW data and the cutoff, of 561 eV, are the defaults of the DFT code."]}, "run_times": {"this_property": ["r²SCAN single point (12 atoms, 256 k-points, spin-polarised): 48 s on 4 vCPUs (Intel Xeon).", "NumPy and SciPy, dipolar sum over the spin density: 8 s on 4 vCPUs (Intel Xeon).", "r²SCAN single point with force-theorem magnetic anisotropy, continued from the converged state, 2 runs (12 atoms, 256 k-points, spin-polarised): 5.7 min (2,048-point k-mesh for the non-self-consistent bands) and 15 min (6,912-point k-mesh for the non-self-consistent bands) on 4 vCPUs (Intel Xeon).", "Together these used 86 vCPU-minutes."]}}